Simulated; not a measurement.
{"material": "amorphous Si₀.₆Ge₀.₄O₂ on GaN", "family": "amorphous insulators on GaN and silicon carbide", "design": {"channel": "GaN", "host": "Si", "guest": "Ge", "share": 0.4, "nitrogen": 0}, "what": "one periodic stack of amorphous Si₀.₆Ge₀.₄O₂ and GaN(0001), with two interfaces", "formula": "Ga120Ge16H18N120O89Si24", "method": "Quenched from the melt with the learned potential PET-MAD, and partly relaxed in r²SCAN with the channel's inner planes held. The barriers use this stack's line-up, HSE06 edges for the channel, and dielectric-dependent PBE0 edges for the vibrating glass. The channel is two mirrored halves, whose backs are capped with hydrogen and face each other across a gap.", "check_against_measurements": {"summary": "Barriers for holes were compared with 18 photoemission values from three groups, mostly of simple oxides on GaN. A change of insulator within one group's values was 0.63 eV off, against 1.03 eV for predicting no change, but among the metal oxides alone it was hardly better than predicting no change. Barriers for electrons failed the same check (1.6 eV off, no better than no change), and oxynitrides, the interface's own dipole and the other properties are unchecked.", "properties": {"barrier for holes": {"bar": "missed, with an error in a change of 0.63 eV, where 0.5 was allowed and predicting no change gives 1.03", "least_change_taken_as_resolved": "0.65 eV"}}, "failed": {"barrier for electrons": "an error in a change of 1.63 eV, against a bar of 0.50 and 1.60 for predicting no change"}}, "known_limit": "Against 12 measured cases on GaN and SiC, ten of this method's conduction edges were within about 0.8 eV, as often high as low. MgO's was about 3 eV too low, and that of an oxide of Al and Ti 1.5 eV too high. So a change in the barrier for electrons between insulators was no better than predicting none.", "caveats": ["By our own rule, a cell is partly crystallised if its cations' strongest Bragg peak is over half a perfect crystal's. Glassy ones have 0.15 to 0.4 of it, and some lie between.", "The hybrid's gaps of these glasses can miss those of real films by about 2 eV either way. Silica's is 9.9 eV against a measured 8.9 (Afanas'ev and Stesmans, 2000), and MgO's barriers on GaN are 2.3 eV for holes and 0.1 for electrons, against a measured 1.2 and 2.8 (Supardan and colleagues, 2019)."], "against_photoemission": "This very pair wasn't compared. In the check's SiO₂ on GaN, the barrier for holes is within 0.1 eV of the median of 2 series of measurements (whose values span 1.2 eV). This design may miss by another amount.", "quench_ps": 13.8, "partly_crystallised": false, "strongest_bragg_peak_of_the_cations": 0.161, "barriers_ev": {"electrons": 2.671, "holes": 2.718}, "r2scan_gap_at_one_k_point_ev": 1.758, "largest_force_left_ev_angstrom": 0.043, "structure_from_learned_potential": {"lattice_angstrom": [[9.567, 5.524, 0.0], [-9.567, 5.524, 0.0], [0.0, 0.0, 48.499]], "sites_fractional": [["Ga", 0.0025, 0.5006, 0.584], ["Ga", 0.1724, 0.8328, 0.5735], ["Ga", 0.0057, 0.0055, 0.5728], ["Ga", 0.1663, 0.3338, 0.5783], ["Ga", 0.3378, 0.6746, 0.5772], ["Ga", 0.3387, 0.166, 0.5802], ["Ga", 0.4986, 0.498, 0.5802], ["Ga", 0.6655, 0.8251, 0.5786], ["Ga", 0.5176, 0.0007, 0.5788], ["Ga", 0.6783, 0.3387, 0.5788], ["Ga", 0.843, 0.668, 0.5797], ["Ga", 0.817, 0.1602, 0.5802], ["N", 0.1637, 0.6636, 0.5645], ["N", 0.3439, 0.9985, 0.5663], ["N", 0.1739, 0.1679, 0.5645], ["N", 0.3337, 0.5035, 0.5654], ["N", 0.5074, 0.8348, 0.5637], ["N", 0.5052, 0.3326, 0.5667], ["N", 0.6719, 0.6613, 0.5663], ["N", 0.8347, 0.9996, 0.5666], ["N", 0.6657, 0.1712, 0.5632], ["N", 0.8434, 0.505, 0.5654], ["N", 0.0066, 0.8392, 0.5648], ["N", 0.9924, 0.3271, 0.5682], ["Ga", 0.1652, 0.6641, 0.5246], ["Ga", 0.3365, 0.0013, 0.5251], ["Ga", 0.1692, 0.1683, 0.5243], ["Ga", 0.334, 0.5008, 0.5253], ["Ga", 0.5005, 0.8338, 0.5244], ["Ga", 0.5016, 0.3336, 0.526], ["Ga", 0.667, 0.665, 0.5257], ["Ga", 0.8318, 0.0004, 0.525], ["Ga", 0.6665, 0.1676, 0.5242], ["Ga", 0.8355, 0.5004, 0.5256], ["Ga", 0.9995, 0.8324, 0.5239], ["Ga", 0.9981, 0.3331, 0.5266], ["N", 0.0, 0.5, 0.5118], ["N", 0.1667, 0.8333, 0.5118], ["N", 0.0, 0.0, 0.5118], ["N", 0.1667, 0.3333, 0.5118], ["N", 0.3333, 0.6667, 0.5118], ["N", 0.3333, 0.1667, 0.5118], ["N", 0.5, 0.5, 0.5118], ["N", 0.6667, 0.8333, 0.5118], ["N", 0.5, 0.0, 0.5118], ["N", 0.6667, 0.3333, 0.5118], ["N", 0.8333, 0.6667, 0.5118], ["N", 0.8333, 0.1667, 0.5118], ["Ga", 0.0, 0.5, 0.4714], ["Ga", 0.1667, 0.8333, 0.4714], ["Ga", 0.0, 0.0, 0.4714], ["Ga", 0.1667, 0.3333, 0.4714], ["Ga", 0.3333, 0.6667, 0.4714], ["Ga", 0.3333, 0.1667, 0.4714], ["Ga", 0.5, 0.5, 0.4714], ["Ga", 0.6667, 0.8333, 0.4714], ["Ga", 0.5, 0.0, 0.4714], ["Ga", 0.6667, 0.3333, 0.4714], ["Ga", 0.8333, 0.6667, 0.4714], ["Ga", 0.8333, 0.1667, 0.4714], ["N", 0.1667, 0.6667, 0.4582], ["N", 0.3333, 1.0, 0.4582], ["N", 0.1667, 0.1667, 0.4582], ["N", 0.3333, 0.5, 0.4582], ["N", 0.5, 0.8333, 0.4582], ["N", 0.5, 0.3333, 0.4582], ["N", 0.6667, 0.6667, 0.4582], ["N", 0.8333, 1.0, 0.4582], ["N", 0.6667, 0.1667, 0.4582], ["N", 0.8333, 0.5, 0.4582], ["N", 0.0, 0.8333, 0.4582], ["N", 1.0, 0.3333, 0.4582], ["Ga", 0.1667, 0.6667, 0.4179], ["Ga", 0.3333, 1.0, 0.4179], ["Ga", 0.1667, 0.1667, 0.4179], ["Ga", 0.3333, 0.5, 0.4179], ["Ga", 0.5, 0.8333, 0.4179], ["Ga", 0.5, 0.3333, 0.4179], ["Ga", 0.6667, 0.6667, 0.4179], ["Ga", 0.8333, 1.0, 0.4179], ["Ga", 0.6667, 0.1667, 0.4179], ["Ga", 0.8333, 0.5, 0.4179], ["Ga", 0.0, 0.8333, 0.4179], ["Ga", 1.0, 0.3333, 0.4179], ["N", 0.0, 0.5, 0.4047], ["N", 0.1667, 0.8333, 0.4047], ["N", 0.0, 0.0, 0.4047], ["N", 0.1667, 0.3333, 0.4047], ["N", 0.3333, 0.6667, 0.4047], ["N", 0.3333, 0.1667, 0.4047], ["N", 0.5, 0.5, 0.4047], ["N", 0.6667, 0.8333, 0.4047], ["N", 0.5, 0.0, 0.4047], ["N", 0.6667, 0.3333, 0.4047], ["N", 0.8333, 0.6667, 0.4047], ["N", 0.8333, 0.1667, 0.4047], ["Ga", 0.0, 0.5, 0.3643], ["Ga", 0.1667, 0.8333, 0.3643], ["Ga", 0.0, 0.0, 0.3643], ["Ga", 0.1667, 0.3333, 0.3643], ["Ga", 0.3333, 0.6667, 0.3643], ["Ga", 0.3333, 0.1667, 0.3643], ["Ga", 0.5, 0.5, 0.3643], ["Ga", 0.6667, 0.8333, 0.3643], ["Ga", 0.5, 0.0, 0.3643], ["Ga", 0.6667, 0.3333, 0.3643], ["Ga", 0.8333, 0.6667, 0.3643], ["Ga", 0.8333, 0.1667, 0.3643], ["N", 0.1667, 0.6667, 0.3511], ["N", 0.3333, 1.0, 0.3511], ["N", 0.1667, 0.1667, 0.3511], ["N", 0.3333, 0.5, 0.3511], ["N", 0.5, 0.8333, 0.3511], ["N", 0.5, 0.3333, 0.3511], ["N", 0.6667, 0.6667, 0.3511], ["N", 0.8333, 1.0, 0.3511], ["N", 0.6667, 0.1667, 0.3511], ["N", 0.8333, 0.5, 0.3511], ["N", 0.0, 0.8333, 0.3511], ["N", 1.0, 0.3333, 0.3511], ["H", 0.3333, 1.0, 0.3301], ["H", 0.1667, 0.1667, 0.3301], ["H", 0.3333, 0.5, 0.3301], ["H", 0.5, 0.8333, 0.3301], ["H", 0.6667, 0.6667, 0.3301], ["H", 0.6667, 0.1667, 0.3301], ["H", 0.8333, 0.5, 0.3301], ["H", 0.0, 0.8333, 0.3301], ["H", 1.0, 0.3333, 0.3301], ["Ga", 0.9957, 0.4962, 0.001], ["Ga", 0.1712, 0.8316, 0.9994], ["Ga", 0.9951, 0.0011, 0.0012], ["Ga", 0.165, 0.3326, 0.0013], ["Ga", 0.3261, 0.677, 0.0005], ["Ga", 0.3337, 0.1661, 0.0009], ["Ga", 0.5024, 0.5012, 0.9978], ["Ga", 0.664, 0.8332, 0.9988], ["Ga", 0.5038, 0.0036, 0.0013], ["Ga", 0.6645, 0.3331, 0.9987], ["Ga", 0.8344, 0.6684, 0.0], ["Ga", 0.8315, 0.1671, 0.0041], ["N", 0.1577, 0.6625, 0.0147], ["N", 0.3337, 0.9981, 0.0133], ["N", 0.166, 0.1659, 0.0134], ["N", 0.3345, 0.507, 0.0103], ["N", 0.4983, 0.8329, 0.0133], ["N", 0.4993, 0.3349, 0.0128], ["N", 0.666, 0.6678, 0.0124], ["N", 0.8263, 0.9977, 0.0142], ["N", 0.667, 0.1714, 0.0152], ["N", 0.83, 0.4997, 0.0125], ["N", 0.0047, 0.8353, 0.0131], ["N", 0.9993, 0.3324, 0.0153], ["Ga", 0.1654, 0.6663, 0.0542], ["Ga", 0.333, 0.9992, 0.0535], ["Ga", 0.1666, 0.1662, 0.0536], ["Ga", 0.3344, 0.5015, 0.0525], ["Ga", 0.5004, 0.8334, 0.0534], ["Ga", 0.5007, 0.3339, 0.053], ["Ga", 0.6666, 0.6668, 0.0528], ["Ga", 0.8319, 0.999, 0.0541], ["Ga", 0.6665, 0.1679, 0.0544], ["Ga", 0.8325, 0.4996, 0.053], ["Ga", 0.0011, 0.8332, 0.0532], ["Ga", 0.0002, 0.3337, 0.0545], ["N", 0.0, 0.5, 0.0667], ["N", 0.1667, 0.8333, 0.0667], ["N", 0.0, 0.0, 0.0667], ["N", 0.1667, 0.3333, 0.0667], ["N", 0.3333, 0.6667, 0.0667], ["N", 0.3333, 0.1667, 0.0667], ["N", 0.5, 0.5, 0.0667], ["N", 0.6667, 0.8333, 0.0667], ["N", 0.5, 0.0, 0.0667], ["N", 0.6667, 0.3333, 0.0667], ["N", 0.8333, 0.6667, 0.0667], ["N", 0.8333, 0.1667, 0.0667], ["Ga", 0.0, 0.5, 0.1071], ["Ga", 0.1667, 0.8333, 0.1071], ["Ga", 0.0, 0.0, 0.1071], ["Ga", 0.1667, 0.3333, 0.1071], ["Ga", 0.3333, 0.6667, 0.1071], ["Ga", 0.3333, 0.1667, 0.1071], ["Ga", 0.5, 0.5, 0.1071], ["Ga", 0.6667, 0.8333, 0.1071], ["Ga", 0.5, 0.0, 0.1071], ["Ga", 0.6667, 0.3333, 0.1071], ["Ga", 0.8333, 0.6667, 0.1071], ["Ga", 0.8333, 0.1667, 0.1071], ["N", 0.1667, 0.6667, 0.1203], ["N", 0.3333, 1.0, 0.1203], ["N", 0.1667, 0.1667, 0.1203], ["N", 0.3333, 0.5, 0.1203], ["N", 0.5, 0.8333, 0.1203], ["N", 0.5, 0.3333, 0.1203], ["N", 0.6667, 0.6667, 0.1203], ["N", 0.8333, 1.0, 0.1203], ["N", 0.6667, 0.1667, 0.1203], ["N", 0.8333, 0.5, 0.1203], ["N", 0.0, 0.8333, 0.1203], ["N", 1.0, 0.3333, 0.1203], ["Ga", 0.1667, 0.6667, 0.1607], ["Ga", 0.3333, 1.0, 0.1607], ["Ga", 0.1667, 0.1667, 0.1607], ["Ga", 0.3333, 0.5, 0.1607], ["Ga", 0.5, 0.8333, 0.1607], ["Ga", 0.5, 0.3333, 0.1607], ["Ga", 0.6667, 0.6667, 0.1607], ["Ga", 0.8333, 1.0, 0.1607], ["Ga", 0.6667, 0.1667, 0.1607], ["Ga", 0.8333, 0.5, 0.1607], ["Ga", 0.0, 0.8333, 0.1607], ["Ga", 1.0, 0.3333, 0.1607], ["N", 0.0, 0.5, 0.1739], ["N", 0.1667, 0.8333, 0.1739], ["N", 0.0, 0.0, 0.1739], ["N", 0.1667, 0.3333, 0.1739], ["N", 0.3333, 0.6667, 0.1739], ["N", 0.3333, 0.1667, 0.1739], ["N", 0.5, 0.5, 0.1739], ["N", 0.6667, 0.8333, 0.1739], ["N", 0.5, 0.0, 0.1739], ["N", 0.6667, 0.3333, 0.1739], ["N", 0.8333, 0.6667, 0.1739], ["N", 0.8333, 0.1667, 0.1739], ["Ga", 0.0, 0.5, 0.2142], ["Ga", 0.1667, 0.8333, 0.2142], ["Ga", 0.0, 0.0, 0.2142], ["Ga", 0.1667, 0.3333, 0.2142], ["Ga", 0.3333, 0.6667, 0.2142], ["Ga", 0.3333, 0.1667, 0.2142], ["Ga", 0.5, 0.5, 0.2142], ["Ga", 0.6667, 0.8333, 0.2142], ["Ga", 0.5, 0.0, 0.2142], ["Ga", 0.6667, 0.3333, 0.2142], ["Ga", 0.8333, 0.6667, 0.2142], ["Ga", 0.8333, 0.1667, 0.2142], ["N", 0.1667, 0.6667, 0.2274], ["N", 0.3333, 1.0, 0.2274], ["N", 0.1667, 0.1667, 0.2274], ["N", 0.3333, 0.5, 0.2274], ["N", 0.5, 0.8333, 0.2274], ["N", 0.5, 0.3333, 0.2274], ["N", 0.6667, 0.6667, 0.2274], ["N", 0.8333, 1.0, 0.2274], ["N", 0.6667, 0.1667, 0.2274], ["N", 0.8333, 0.5, 0.2274], ["N", 0.0, 0.8333, 0.2274], ["N", 1.0, 0.3333, 0.2274], ["H", 0.3333, 1.0, 0.2484], ["H", 0.1667, 0.1667, 0.2484], ["H", 0.3333, 0.5, 0.2484], ["H", 0.5, 0.8333, 0.2484], ["H", 0.6667, 0.6667, 0.2484], ["H", 0.6667, 0.1667, 0.2484], ["H", 0.8333, 0.5, 0.2484], ["H", 0.0, 0.8333, 0.2484], ["H", 1.0, 0.3333, 0.2484], ["Ge", 0.5142, 0.5125, 0.9277], ["Ge", 0.8971, 0.876, 0.8366], ["O", 0.7629, 0.5101, 0.7377], ["O", 0.5952, 0.2347, 0.6526], ["O", 0.1845, 0.1197, 0.9215], ["O", 0.526, 0.8263, 0.7157], ["O", 0.0479, 0.1483, 0.7896], ["O", 0.0943, 0.7748, 0.7618], ["O", 0.8513, 0.6918, 0.9626], ["O", 0.3038, 0.1554, 0.7842], ["Si", 0.1122, 0.7602, 0.8384], ["Si", 0.1739, 0.6371, 0.8827], ["O", 0.0937, 0.7157, 0.8711], ["Si", 0.003, 0.3314, 0.9537], ["O", 0.5167, 0.088, 0.7996], ["O", 0.3952, 0.6569, 0.7533], ["Si", 0.9414, 0.8454, 0.9503], ["O", 0.3291, 0.7038, 0.8679], ["O", 0.0857, 0.53, 0.6181], ["O", 0.1448, 0.2622, 0.8794], ["O", 0.7552, 0.0419, 0.7035], ["Ge", 0.4962, 0.1747, 0.6829], ["O", 0.4491, 0.628, 0.9257], ["O", 0.5453, 0.99, 0.8706], ["O", 0.5822, 0.2602, 0.7559], ["O", 0.8254, 0.781, 0.6513], ["O", 0.761, 0.0893, 0.8063], ["Si", 0.9298, 0.9455, 0.658], ["O", 0.8108, 0.6495, 0.7858], ["O", 0.3401, 0.146, 0.9639], ["O", 0.9915, 0.3083, 0.9211], ["Si", 0.1996, 0.8812, 0.7387], ["O", 0.2984, 0.5271, 0.6445], ["O", 0.5729, 0.9284, 0.7675], ["O", 0.9639, 0.5198, 0.7716], ["O", 0.9633, 0.9631, 0.6904], ["O", 0.8485, 0.1539, 0.8751], ["Ge", 0.686, 0.0442, 0.892], ["O", 0.3207, 0.0721, 0.6737], ["O", 0.2793, 0.8773, 0.8353], ["O", 0.7764, 0.8461, 0.8116], ["O", 0.9323, 0.9695, 0.9654], ["Si", 0.2645, 0.2311, 0.8978], ["O", 0.6771, 0.3069, 0.9613], ["O", 0.6307, 0.8078, 0.9612], ["O", 0.2389, 0.7072, 0.661], ["O", 0.0765, 0.0102, 0.641], ["Si", 0.9148, 0.3682, 0.6948], ["O", 0.6405, 0.7921, 0.6153], ["O", 0.9903, 0.3571, 0.8074], ["Ge", 0.8929, 0.1418, 0.7254], ["O", 0.1246, 0.3052, 0.9646], ["O", 0.3434, 0.741, 0.6119], ["O", 0.7712, 0.3453, 0.6116], ["Si", 0.2356, 0.6235, 0.6336], ["O", 0.8417, 0.1986, 0.9642], ["O", 0.0201, 0.5307, 0.7013], ["O", 0.5226, 0.0534, 0.7008], ["O", 0.3081, 0.2962, 0.6572], ["Si", 0.7723, 0.7771, 0.8988], ["Ge", 0.0034, 0.3013, 0.8866], ["Ge", 0.3587, 0.5559, 0.7825], ["O", 0.3097, 0.9685, 0.9226], ["O", 0.7756, 0.3077, 0.7141], ["Ge", 0.4177, 0.8589, 0.8481], ["O", 0.8013, 0.795, 0.8667], ["O", 0.5231, 0.4697, 0.961], ["O", 0.6686, 0.6176, 0.9082], ["Si", 0.5934, 0.9595, 0.6951], ["O", 0.464, 0.4606, 0.6164], ["O", 0.6889, 0.1489, 0.9187], ["Si", 0.9853, 0.929, 0.722], ["O", 0.6697, 0.7695, 0.7549], ["O", 0.5481, 0.3169, 0.7054], ["O", 0.0524, 0.6162, 0.8221], ["O", 0.2419, 0.2693, 0.8253], ["O", 0.6658, 0.049, 0.6082], ["O", 0.7676, 0.5106, 0.6516], ["O", 0.015, 0.4745, 0.964], ["Si", 0.1624, 0.1719, 0.8506], ["Ge", 0.6928, 0.7083, 0.7865], ["O", 0.1822, 0.3015, 0.6138], ["O", 0.2161, 0.801, 0.7122], ["Si", 0.7506, 0.3587, 0.6445], ["Ge", 0.6759, 0.9376, 0.6345], ["Si", 0.683, 0.1713, 0.9519], ["O", 0.8501, 0.0256, 0.6462], ["O", 0.9017, 0.7682, 0.7311], ["Ge", 0.9184, 0.2, 0.789], ["O", 0.3312, 0.1144, 0.6157], ["O", 0.9117, 0.8464, 0.9172], ["Ge", 0.3045, 0.8156, 0.9341], ["O", 0.0772, 0.4703, 0.8747], ["O", 0.1106, 0.8957, 0.9555], ["Si", 0.3174, 0.4019, 0.6328], ["O", 0.2827, 0.3788, 0.7746], ["O", 0.2729, 0.152, 0.8699], ["O", 0.566, 0.0304, 0.9658], ["O", 0.9951, 0.2841, 0.704], ["Si", 0.5965, 0.9978, 0.7977], ["O", 0.5713, 0.9102, 0.6631], ["O", 0.8673, 0.2122, 0.756], ["O", 0.9472, 0.0326, 0.7392], ["Si", 0.8812, 0.6725, 0.6455], ["Si", 0.5419, 0.7977, 0.7473], ["Si", 0.2407, 0.0391, 0.9415], ["Ge", 0.1205, 0.692, 0.6855], ["Si", 0.5585, 0.7908, 0.9324], ["O", 0.0041, 0.053, 0.8463], ["Si", 0.6691, 0.3511, 0.7288], ["O", 0.0258, 0.8358, 0.8304], ["O", 0.1505, 0.9892, 0.7279], ["O", 0.3535, 0.974, 0.7523], ["Si", 0.2186, 0.235, 0.7915], ["O", 0.2842, 0.782, 0.9699], ["O", 0.5211, 0.8694, 0.8205], ["Ge", 0.2558, 0.1254, 0.6463], ["O", 0.6869, 0.8727, 0.9066], ["O", 0.0102, 0.7313, 0.6671], ["O", 0.9271, 0.6881, 0.6132], ["O", 0.866, 0.3424, 0.6627], ["Ge", 0.437, 0.1246, 0.7717], ["O", 0.5188, 0.6021, 0.7997], ["O", 0.2283, 0.5792, 0.7974], ["O", 0.4023, 0.3696, 0.9067], ["Ge", 0.9099, 0.6431, 0.7565], ["O", 0.4745, 0.8669, 0.9236], ["O", 0.1916, 0.6637, 0.9157], ["Si", 0.0575, 0.5209, 0.7969]]}, "structure_after_r2scan": {"lattice_angstrom": [[9.567, 5.524, 0.0], [-9.567, 5.524, 0.0], [0.0, 0.0, 48.499]], "sites_fractional": [["Ga", 0.004, 0.5016, 0.583], ["Ga", 0.1728, 0.8331, 0.5745], ["Ga", 0.0063, 0.0055, 0.5742], ["Ga", 0.166, 0.3341, 0.578], ["Ga", 0.3367, 0.6763, 0.5777], ["Ga", 0.338, 0.1666, 0.5796], ["Ga", 0.4977, 0.4981, 0.5799], ["Ga", 0.664, 0.825, 0.5784], ["Ga", 0.5164, 0.0029, 0.5786], ["Ga", 0.6761, 0.3392, 0.579], ["Ga", 0.8414, 0.6672, 0.5792], ["Ga", 0.8164, 0.1592, 0.5798], ["N", 0.1639, 0.6647, 0.5642], ["N", 0.3428, 0.999, 0.5661], ["N", 0.1727, 0.168, 0.5644], ["N", 0.3335, 0.5054, 0.5655], ["N", 0.5058, 0.8356, 0.5638], ["N", 0.5042, 0.3335, 0.5663], ["N", 0.6707, 0.6617, 0.5662], ["N", 0.8345, 0.9991, 0.5667], ["N", 0.6664, 0.1732, 0.5631], ["N", 0.8428, 0.5043, 0.5654], ["N", 0.0067, 0.8392, 0.565], ["N", 0.9921, 0.327, 0.5678], ["Ga", 0.1654, 0.6646, 0.5246], ["Ga", 0.3361, 0.0009, 0.5252], ["Ga", 0.1687, 0.1679, 0.5244], ["Ga", 0.334, 0.5013, 0.5254], ["Ga", 0.5002, 0.8338, 0.5246], ["Ga", 0.5015, 0.3337, 0.5259], ["Ga", 0.6668, 0.6651, 0.5257], ["Ga", 0.8322, 0.0003, 0.5252], ["Ga", 0.6665, 0.168, 0.5242], ["Ga", 0.8352, 0.5001, 0.5257], ["Ga", 0.9999, 0.8329, 0.5243], ["Ga", 0.9979, 0.333, 0.5265], ["N", 0.0, 0.5, 0.5118], ["N", 0.1667, 0.8333, 0.5118], ["N", 0.0, 0.0, 0.5118], ["N", 0.1667, 0.3333, 0.5118], ["N", 0.3333, 0.6667, 0.5118], ["N", 0.3333, 0.1667, 0.5118], ["N", 0.5, 0.5, 0.5118], ["N", 0.6667, 0.8333, 0.5118], ["N", 0.5, 0.0, 0.5118], ["N", 0.6667, 0.3333, 0.5118], ["N", 0.8333, 0.6667, 0.5118], ["N", 0.8333, 0.1667, 0.5118], ["Ga", 0.0, 0.5, 0.4714], ["Ga", 0.1667, 0.8333, 0.4714], ["Ga", 0.0, 0.0, 0.4714], ["Ga", 0.1667, 0.3333, 0.4714], ["Ga", 0.3333, 0.6667, 0.4714], ["Ga", 0.3333, 0.1667, 0.4714], ["Ga", 0.5, 0.5, 0.4714], ["Ga", 0.6667, 0.8333, 0.4714], ["Ga", 0.5, 0.0, 0.4714], ["Ga", 0.6667, 0.3333, 0.4714], ["Ga", 0.8333, 0.6667, 0.4714], ["Ga", 0.8333, 0.1667, 0.4714], ["N", 0.1667, 0.6667, 0.4582], ["N", 0.3333, 1.0, 0.4582], ["N", 0.1667, 0.1667, 0.4582], ["N", 0.3333, 0.5, 0.4582], ["N", 0.5, 0.8333, 0.4582], ["N", 0.5, 0.3333, 0.4582], ["N", 0.6667, 0.6667, 0.4582], ["N", 0.8333, 1.0, 0.4582], ["N", 0.6667, 0.1667, 0.4582], ["N", 0.8333, 0.5, 0.4582], ["N", 0.0, 0.8333, 0.4582], ["N", 1.0, 0.3333, 0.4582], ["Ga", 0.1667, 0.6667, 0.4179], ["Ga", 0.3333, 1.0, 0.4179], ["Ga", 0.1667, 0.1667, 0.4179], ["Ga", 0.3333, 0.5, 0.4179], ["Ga", 0.5, 0.8333, 0.4179], ["Ga", 0.5, 0.3333, 0.4179], ["Ga", 0.6667, 0.6667, 0.4179], ["Ga", 0.8333, 1.0, 0.4179], ["Ga", 0.6667, 0.1667, 0.4179], ["Ga", 0.8333, 0.5, 0.4179], ["Ga", 0.0, 0.8333, 0.4179], ["Ga", 1.0, 0.3333, 0.4179], ["N", 0.0, 0.5, 0.4047], ["N", 0.1667, 0.8333, 0.4047], ["N", 0.0, 0.0, 0.4047], ["N", 0.1667, 0.3333, 0.4047], ["N", 0.3333, 0.6667, 0.4047], ["N", 0.3333, 0.1667, 0.4047], ["N", 0.5, 0.5, 0.4047], ["N", 0.6667, 0.8333, 0.4047], ["N", 0.5, 0.0, 0.4047], ["N", 0.6667, 0.3333, 0.4047], ["N", 0.8333, 0.6667, 0.4047], ["N", 0.8333, 0.1667, 0.4047], ["Ga", 0.0, 0.5, 0.3643], ["Ga", 0.1667, 0.8333, 0.3643], ["Ga", 0.0, 0.0, 0.3643], ["Ga", 0.1667, 0.3333, 0.3643], ["Ga", 0.3333, 0.6667, 0.3643], ["Ga", 0.3333, 0.1667, 0.3643], ["Ga", 0.5, 0.5, 0.3643], ["Ga", 0.6667, 0.8333, 0.3643], ["Ga", 0.5, 0.0, 0.3643], ["Ga", 0.6667, 0.3333, 0.3643], ["Ga", 0.8333, 0.6667, 0.3643], ["Ga", 0.8333, 0.1667, 0.3643], ["N", 0.1667, 0.6667, 0.3511], ["N", 0.3333, 1.0, 0.3511], ["N", 0.1667, 0.1667, 0.3511], ["N", 0.3333, 0.5, 0.3511], ["N", 0.5, 0.8333, 0.3511], ["N", 0.5, 0.3333, 0.3511], ["N", 0.6667, 0.6667, 0.3511], ["N", 0.8333, 1.0, 0.3511], ["N", 0.6667, 0.1667, 0.3511], ["N", 0.8333, 0.5, 0.3511], ["N", 0.0, 0.8333, 0.3511], ["N", 1.0, 0.3333, 0.3511], ["H", 0.3333, 1.0, 0.3301], ["H", 0.1667, 0.1667, 0.3301], ["H", 0.3333, 0.5, 0.3301], ["H", 0.5, 0.8333, 0.3301], ["H", 0.6667, 0.6667, 0.3301], ["H", 0.6667, 0.1667, 0.3301], ["H", 0.8333, 0.5, 0.3301], ["H", 0.0, 0.8333, 0.3301], ["H", 1.0, 0.3333, 0.3301], ["Ga", 0.9951, 0.4959, 0.001], ["Ga", 0.1699, 0.8304, 0.9994], ["Ga", 0.9934, 0.9995, 0.0007], ["Ga", 0.1636, 0.3315, 0.0007], ["Ga", 0.325, 0.6761, 0.9999], ["Ga", 0.3322, 0.1646, 0.0003], ["Ga", 0.5005, 0.4996, 0.9976], ["Ga", 0.6618, 0.8313, 0.9985], ["Ga", 0.5028, 0.0022, 0.0012], ["Ga", 0.6636, 0.3323, 0.9986], ["Ga", 0.8328, 0.6671, 0.9999], ["Ga", 0.8303, 0.1662, 0.0039], ["N", 0.1575, 0.6622, 0.0147], ["N", 0.3328, 0.9972, 0.0131], ["N", 0.1648, 0.1649, 0.013], ["N", 0.333, 0.5059, 0.0101], ["N", 0.4971, 0.8319, 0.0132], ["N", 0.4978, 0.3332, 0.0125], ["N", 0.6644, 0.6664, 0.0122], ["N", 0.8251, 0.9966, 0.0139], ["N", 0.6662, 0.1705, 0.015], ["N", 0.829, 0.4989, 0.0125], ["N", 0.0036, 0.8345, 0.0129], ["N", 0.9982, 0.3315, 0.0152], ["Ga", 0.1654, 0.6663, 0.0542], ["Ga", 0.333, 0.9992, 0.0534], ["Ga", 0.1664, 0.1662, 0.0534], ["Ga", 0.3341, 0.5015, 0.0524], ["Ga", 0.5002, 0.8332, 0.0534], ["Ga", 0.5004, 0.3336, 0.0529], ["Ga", 0.6662, 0.6666, 0.0528], ["Ga", 0.8317, 0.9989, 0.0539], ["Ga", 0.6664, 0.1678, 0.0543], ["Ga", 0.8323, 0.4995, 0.053], ["Ga", 0.0009, 0.8332, 0.0532], ["Ga", 0.0001, 0.3336, 0.0545], ["N", 0.0, 0.5, 0.0667], ["N", 0.1667, 0.8333, 0.0667], ["N", 0.0, 0.0, 0.0667], ["N", 0.1667, 0.3333, 0.0667], ["N", 0.3333, 0.6667, 0.0667], ["N", 0.3333, 0.1667, 0.0667], ["N", 0.5, 0.5, 0.0667], ["N", 0.6667, 0.8333, 0.0667], ["N", 0.5, 0.0, 0.0667], ["N", 0.6667, 0.3333, 0.0667], ["N", 0.8333, 0.6667, 0.0667], ["N", 0.8333, 0.1667, 0.0667], ["Ga", 0.0, 0.5, 0.1071], ["Ga", 0.1667, 0.8333, 0.1071], ["Ga", 0.0, 0.0, 0.1071], ["Ga", 0.1667, 0.3333, 0.1071], ["Ga", 0.3333, 0.6667, 0.1071], ["Ga", 0.3333, 0.1667, 0.1071], ["Ga", 0.5, 0.5, 0.1071], ["Ga", 0.6667, 0.8333, 0.1071], ["Ga", 0.5, 0.0, 0.1071], ["Ga", 0.6667, 0.3333, 0.1071], ["Ga", 0.8333, 0.6667, 0.1071], ["Ga", 0.8333, 0.1667, 0.1071], ["N", 0.1667, 0.6667, 0.1203], ["N", 0.3333, 1.0, 0.1203], ["N", 0.1667, 0.1667, 0.1203], ["N", 0.3333, 0.5, 0.1203], ["N", 0.5, 0.8333, 0.1203], ["N", 0.5, 0.3333, 0.1203], ["N", 0.6667, 0.6667, 0.1203], ["N", 0.8333, 1.0, 0.1203], ["N", 0.6667, 0.1667, 0.1203], ["N", 0.8333, 0.5, 0.1203], ["N", 0.0, 0.8333, 0.1203], ["N", 1.0, 0.3333, 0.1203], ["Ga", 0.1667, 0.6667, 0.1607], ["Ga", 0.3333, 1.0, 0.1607], ["Ga", 0.1667, 0.1667, 0.1607], ["Ga", 0.3333, 0.5, 0.1607], ["Ga", 0.5, 0.8333, 0.1607], ["Ga", 0.5, 0.3333, 0.1607], ["Ga", 0.6667, 0.6667, 0.1607], ["Ga", 0.8333, 1.0, 0.1607], ["Ga", 0.6667, 0.1667, 0.1607], ["Ga", 0.8333, 0.5, 0.1607], ["Ga", 0.0, 0.8333, 0.1607], ["Ga", 1.0, 0.3333, 0.1607], ["N", 0.0, 0.5, 0.1739], ["N", 0.1667, 0.8333, 0.1739], ["N", 0.0, 0.0, 0.1739], ["N", 0.1667, 0.3333, 0.1739], ["N", 0.3333, 0.6667, 0.1739], ["N", 0.3333, 0.1667, 0.1739], ["N", 0.5, 0.5, 0.1739], ["N", 0.6667, 0.8333, 0.1739], ["N", 0.5, 0.0, 0.1739], ["N", 0.6667, 0.3333, 0.1739], ["N", 0.8333, 0.6667, 0.1739], ["N", 0.8333, 0.1667, 0.1739], ["Ga", 0.0, 0.5, 0.2142], ["Ga", 0.1667, 0.8333, 0.2142], ["Ga", 0.0, 0.0, 0.2142], ["Ga", 0.1667, 0.3333, 0.2142], ["Ga", 0.3333, 0.6667, 0.2142], ["Ga", 0.3333, 0.1667, 0.2142], ["Ga", 0.5, 0.5, 0.2142], ["Ga", 0.6667, 0.8333, 0.2142], ["Ga", 0.5, 0.0, 0.2142], ["Ga", 0.6667, 0.3333, 0.2142], ["Ga", 0.8333, 0.6667, 0.2142], ["Ga", 0.8333, 0.1667, 0.2142], ["N", 0.1667, 0.6667, 0.2274], ["N", 0.3333, 1.0, 0.2274], ["N", 0.1667, 0.1667, 0.2274], ["N", 0.3333, 0.5, 0.2274], ["N", 0.5, 0.8333, 0.2274], ["N", 0.5, 0.3333, 0.2274], ["N", 0.6667, 0.6667, 0.2274], ["N", 0.8333, 1.0, 0.2274], ["N", 0.6667, 0.1667, 0.2274], ["N", 0.8333, 0.5, 0.2274], ["N", 0.0, 0.8333, 0.2274], ["N", 1.0, 0.3333, 0.2274], ["H", 0.3333, 1.0, 0.2484], ["H", 0.1667, 0.1667, 0.2484], ["H", 0.3333, 0.5, 0.2484], ["H", 0.5, 0.8333, 0.2484], ["H", 0.6667, 0.6667, 0.2484], ["H", 0.6667, 0.1667, 0.2484], ["H", 0.8333, 0.5, 0.2484], ["H", 0.0, 0.8333, 0.2484], ["H", 1.0, 0.3333, 0.2484], ["Ge", 0.5057, 0.5081, 0.9274], ["Ge", 0.8891, 0.8713, 0.8362], ["O", 0.7427, 0.5167, 0.7375], ["O", 0.581, 0.2444, 0.6549], ["O", 0.1802, 0.1136, 0.9204], ["O", 0.5363, 0.8365, 0.7147], ["O", 0.0354, 0.1458, 0.7879], ["O", 0.0833, 0.7844, 0.761], ["O", 0.8465, 0.689, 0.9626], ["O", 0.2927, 0.154, 0.7859], ["Si", 0.1038, 0.7552, 0.8366], ["Si", 0.1658, 0.6308, 0.8812], ["O", 0.0827, 0.7047, 0.869], ["Si", 0.9985, 0.3314, 0.9535], ["O", 0.5059, 0.0833, 0.7997], ["O", 0.3972, 0.6514, 0.7497], ["Si", 0.9373, 0.8419, 0.9499], ["O", 0.321, 0.6976, 0.8666], ["O", 0.0793, 0.5263, 0.6177], ["O", 0.1346, 0.2566, 0.8796], ["O", 0.754, 0.0599, 0.6988], ["Ge", 0.4788, 0.1735, 0.6843], ["O", 0.4411, 0.624, 0.9256], ["O", 0.5368, 0.9856, 0.8701], ["O", 0.5725, 0.2681, 0.7583], ["O", 0.821, 0.7895, 0.6507], ["O", 0.7515, 0.0864, 0.8054], ["Si", 0.9283, 0.9546, 0.6558], ["O", 0.8102, 0.6591, 0.7843], ["O", 0.3337, 0.14, 0.9633], ["O", 0.9879, 0.3139, 0.9209], ["Si", 0.1919, 0.8894, 0.7383], ["O", 0.3002, 0.5316, 0.6432], ["O", 0.5568, 0.9215, 0.7673], ["O", 0.9574, 0.525, 0.7674], ["O", 0.9731, 0.9793, 0.6875], ["O", 0.839, 0.1488, 0.8756], ["Ge", 0.6753, 0.0385, 0.8921], ["O", 0.3066, 0.0676, 0.6729], ["O", 0.2713, 0.8723, 0.8345], ["O", 0.7633, 0.8399, 0.8123], ["O", 0.9312, 0.968, 0.965], ["Si", 0.2576, 0.2268, 0.8968], ["O", 0.6725, 0.3045, 0.9612], ["O", 0.6261, 0.8035, 0.9609], ["O", 0.2238, 0.6922, 0.6624], ["O", 0.0705, 0.0163, 0.637], ["Si", 0.8987, 0.3781, 0.6961], ["O", 0.6317, 0.7929, 0.615], ["O", 0.9822, 0.3599, 0.8033], ["Ge", 0.8822, 0.1465, 0.7234], ["O", 0.1205, 0.3053, 0.9641], ["O", 0.331, 0.7431, 0.6121], ["O", 0.7523, 0.3487, 0.6132], ["Si", 0.2274, 0.6209, 0.6337], ["O", 0.8379, 0.1968, 0.9638], ["O", 0.9957, 0.5426, 0.7025], ["O", 0.5095, 0.0509, 0.7005], ["O", 0.3053, 0.297, 0.6567], ["Si", 0.7659, 0.7724, 0.8986], ["Ge", 0.994, 0.2971, 0.8865], ["Ge", 0.351, 0.554, 0.7795], ["O", 0.3043, 0.9626, 0.9217], ["O", 0.7575, 0.3127, 0.7149], ["Ge", 0.4092, 0.854, 0.8473], ["O", 0.7958, 0.7896, 0.8666], ["O", 0.5128, 0.4644, 0.9607], ["O", 0.661, 0.6132, 0.9082], ["Si", 0.5886, 0.9662, 0.6937], ["O", 0.4646, 0.4615, 0.6161], ["O", 0.6822, 0.1471, 0.9185], ["Si", 0.9823, 0.9368, 0.7194], ["O", 0.6721, 0.7787, 0.7547], ["O", 0.522, 0.3083, 0.708], ["O", 0.0452, 0.6168, 0.8186], ["O", 0.2238, 0.2713, 0.8248], ["O", 0.6624, 0.0519, 0.6078], ["O", 0.7583, 0.5201, 0.6531], ["O", 0.0094, 0.4736, 0.964], ["Si", 0.1517, 0.1698, 0.85], ["Ge", 0.6854, 0.7086, 0.7859], ["O", 0.1832, 0.3039, 0.6134], ["O", 0.2089, 0.8088, 0.7118], ["Si", 0.7359, 0.3657, 0.6459], ["Ge", 0.6693, 0.9397, 0.6339], ["Si", 0.6785, 0.169, 0.9518], ["O", 0.8459, 0.0318, 0.644], ["O", 0.9006, 0.7727, 0.7267], ["Ge", 0.9056, 0.1971, 0.7871], ["O", 0.3285, 0.1148, 0.6151], ["O", 0.9051, 0.8416, 0.9171], ["Ge", 0.2985, 0.8093, 0.9332], ["O", 0.0714, 0.4637, 0.8733], ["O", 0.1058, 0.8902, 0.9546], ["Si", 0.3179, 0.4044, 0.6324], ["O", 0.2718, 0.3753, 0.7733], ["O", 0.2663, 0.1522, 0.8684], ["O", 0.5618, 0.0276, 0.9655], ["O", 0.9863, 0.3012, 0.7053], ["Si", 0.5863, 0.994, 0.7972], ["O", 0.562, 0.9134, 0.6619], ["O", 0.8429, 0.1993, 0.7547], ["O", 0.9338, 0.0333, 0.7361], ["Si", 0.8745, 0.6789, 0.6455], ["Si", 0.5406, 0.7992, 0.7462], ["Si", 0.2357, 0.0334, 0.9407], ["Ge", 0.1099, 0.6972, 0.6858], ["Si", 0.5529, 0.7866, 0.9321], ["O", 0.9946, 0.0486, 0.846], ["Si", 0.6513, 0.3548, 0.7301], ["O", 0.0207, 0.8359, 0.83], ["O", 0.146, 0.9999, 0.7273], ["O", 0.3456, 0.981, 0.7519], ["Si", 0.2056, 0.2339, 0.791], ["O", 0.2804, 0.7756, 0.9689], ["O", 0.5145, 0.8656, 0.8201], ["Ge", 0.2499, 0.1267, 0.6451], ["O", 0.6808, 0.8675, 0.9065], ["O", 0.0113, 0.7432, 0.6652], ["O", 0.9172, 0.6882, 0.6133], ["O", 0.853, 0.3506, 0.6638], ["Ge", 0.4272, 0.1265, 0.7727], ["O", 0.5093, 0.5995, 0.7975], ["O", 0.2204, 0.5833, 0.7924], ["O", 0.395, 0.3656, 0.906], ["Ge", 0.9011, 0.6494, 0.7539], ["O", 0.47, 0.8634, 0.9229], ["O", 0.1848, 0.6599, 0.9143], ["Si", 0.0497, 0.5235, 0.7928]]}, "definitions": "The barrier for holes is the channel's valence edge less the insulator's, and that for electrons is the insulator's conduction edge less the channel's. By our own rule, the glass's valence edge passes over one filled level for every 20 anions, which in oxides usually puts it 0.2 to 0.7 eV under the highest, and with nitrogen can put it further. Its conduction edge passes over up to as many empty levels that are spread over fewer than ten atoms.", "run_times": ["r²SCAN and HSE06 on the channel's crystal (4 atoms): 11 s on 16 vCPUs (Intel Xeon).", "melt, quench and vibrations of the glass with PET-MAD, 6 runs (114 atoms): 1,279 to 2,424 s each on 4 vCPUs (AMD EPYC, Intel Xeon).", "r²SCAN relaxation of the glass in the DFT code, 6 runs (114 atoms): 92 to 279 s each on 16 vCPUs (AMD EPYC, Intel Xeon).", "levels of the glass in the DFT code, once with HSE06 and twice with dielectric-dependent PBE0, 6 runs (114 atoms): 265 to 495 s each on 16 vCPUs (AMD EPYC, Intel Xeon).", "melt and quench of the insulator on the channel with PET-MAD, 10 runs (297 atoms): 797 to 2,267 s each on 16 vCPUs (AMD EPYC, Intel Xeon).", "r²SCAN relaxation of the stack in the DFT code, 10 runs (387 atoms): 276 to 1,215 s each on 16 vCPUs (AMD EPYC, Intel Xeon)."]}